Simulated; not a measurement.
{"formula": "Zn2In2S5", "space_group": "R3m", "property": "surface energy and band edges", "of": {"face": "(0 0 0 1)", "terminations": ["S, with Zn at 0.63 Å beneath it as cut", "S, with In at 1.02 Å beneath it as cut"]}, "method": {"name": "r²SCAN+rVV10 on a slab", "program": "dft"}, "notes": ["The cut breaks no bond between nearest neighbours.", "The slab's two sides differ, so its energy and stress are their means, and any pair of numbers is in the order of the terminations.", "The slab is bare and stoichiometric. A learned potential (PET-OMat) chose its cut."], "caution": "Some of these results are doubtful; see the notes after them.", "values": {"mean_surface_energy_J_per_m2": null, "ionisation_energy_eV": null, "electron_affinity_eV": null}, "structure": {"cell": {"a": 3.864, "c": 45.492}, "sites": [["Zn", "3a", 0, 0, 0], ["Zn", "3a", 0, 0, 0.1691], ["In", "3a", 0, 0, 0.407], ["In", "3a", 0, 0, 0.585], ["S", "3a", 0, 0, 0.0961], ["S", "3a", 0, 0, 0.2233], ["S", "3a", 0, 0, 0.3522], ["S", "3a", 0, 0, 0.4886], ["S", "3a", 0, 0, 0.951]], "relaxed_in": "r²SCAN+rVV10", "starting_structure": "a calculated one from the Materials Project", "slab": {"atoms": 18, "thickness_A": 30.3, "surface_cell": {"a": 3.86, "b": 3.86, "gamma": 120.0}}}, "ground_state": {"method": "r²SCAN+rVV10", "program": "dft", "energy_above_hull_meV_per_atom": 86, "magnetic_order": "none"}, "notes_on_the_results": {"notes": ["As cut, the slab seems to have an electric field inside, from a polar cut or from charge that passes between its sides, and it wasn't relaxed. Another termination of this face needn't have one. Such a field tilts a slab's levels, and makes its energy depend on its thickness. So its figures are unreliable, and none is given as a value.", "The remaining notes are on the crystal's structure and ground state.", "In r²SCAN+rVV10, a gap as narrow as this crystal's is often half the real one, or less."], "on_the_method": {"known_error": "None applies, since it gives no value."}}, "run_times": {"this_property": ["The learned potential PET-OMat, first guess at the structure, which DFT may not use (9 atoms): 9 s on 4 vCPUs (AMD EPYC).", "The learned potential PET-OMat, screening and relaxations of candidate slabs, 5 runs (at most 128 atoms): from 82 s (1 face) to 7.3 min (14 faces) on 16 vCPUs (AMD EPYC), summing to 15 min.", "r²SCAN+rVV10 single point, 3 runs: from 15 s (9 atoms, 192 k-points) to 19 s (9 atoms, 176 k-points) on 4 vCPUs (AMD EPYC), summing to 53 s.", "r²SCAN+rVV10 single point, 26 runs: from 13 s (9 atoms, 208 k-points) to 8.6 min (108 atoms, 28 k-points, cell with vacuum) on 16 vCPUs (AMD EPYC), summing to 50 min.", "r²SCAN+rVV10 relaxation in a fixed cell (36 atoms, 12 k-points, cell with vacuum, 16 steps): 1.8 min on 16 vCPUs (AMD EPYC).", "r²SCAN+rVV10 single point with band energies, 2 runs (9 atoms, bands at 1 k-point): 7 s (121 k-points) and 8 s (100 k-points) on 4 vCPUs (AMD EPYC).", "HSE06 single point with band energies (9 atoms, 100 k-points, bands at 1 k-point): 31 s on 16 vCPUs (Intel Xeon).", "Together these used 18 vCPU-hours.", "These runs were for 7 cuts of its faces together."]}}